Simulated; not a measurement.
{"reaction": "MnH(CO)5 → Mn(CO)5 + H", "what": "Loss of H from pentacarbonylhydridomanganese as a radical, in the gas", "ligands": {"CO": "carbonyl"}, "about": "Each species is calculated as one uncharged molecule in vacuum, in its lowest form found, whatever its form in a real solid, liquid or vapour. Molecules are chosen to fill series, and some have never been made.", "series": ["Loss of X from Mn(CO)5X as a radical, in the gas"], "method": {"program": "The DFT code, in Gaussian basis sets, with all electrons and scalar relativity (X2C).", "structures": "Shapes, conformers and spins were searched with the learned potential OrbMol-v2. The lowest few of each spin were then relaxed in PBE0-D3(BJ), which also gave the harmonic vibrations. That used x2c-TZVPPall on C and H, and the energies' basis on other atoms.", "energies": "Single points on those structures, each with a search for lower electronic states, in x2c-TZVPPall (quadruple zeta from K on) with added diffuse functions, and with no counterpoise correction. Open shells are unrestricted, and so is a singlet where that lowers it. Each species has the spin that is lowest in ωB97M-V, which is the main method. ωB97M(2) is a double hybrid. Its second-order term can fail badly for a partly filled d shell, above all in the first row.", "CCSD(T)": "On restricted Hartree–Fock orbitals, in x2c-TZVPPall, plus MP2's change on going to x2c-QZVPPall with added diffuse functions. Hf to Hg instead have cc-pwCVTZ-PP and cc-pwCVQZ-PP, with core potentials. The valence is correlated, with any shells just under it, and the rest is frozen. It isn't extrapolated to a complete basis.", "thermal_terms": "An ideal gas at 1 bar, of rigid rotors with PBE0-D3(BJ)'s unscaled harmonic vibrations. The entropy of modes under about 100 cm⁻¹ is damped by Grimme's formula. Only one conformer counts, so entropies and free energies of floppy molecules are rough. All the methods share these terms, and the spin–orbit shift.", "charges_and_bond_orders": "Intrinsic charges and spin populations come from the DFT code's own form of intrinsic atomic orbitals, and bond orders are Wiberg–Mayer indices in similar orbitals.", "spin_orbit_coupling": "Only degenerate radicals' first-order lowering is counted, from their PBE0 orbitals, or for a free atom from the DFT code's built-in PBE atom."}, "check_against_measurements": "This reaction counts as unchecked, as the check had too few cases like it. On 30 measured transition metals' bond enthalpies (nearly all to F, Cl or methyl, and none of them to Zr or Hf), ωB97M-V is off by a mean of 18 kJ/mol (4.8%), and passes the marks that were set beforehand.", "check_of_the_search": "Of 139 random reactions that were searched again, with 2.5 times the effort and other random starts, 0 of 263 species and 2 of 32 saddles came out over 4 kJ/mol lower. The largest fall in a barrier was 41 kJ/mol (13%). The reaction enthalpies moved by a mean of 0.1 kJ/mol (0.04%). That leaves out 1 whose repeat hadn't ended.", "doubts": ["Some of these results are doubtful; see the notes after them."], "products_less_reactants": {"enthalpy_at_298_K_kJ_per_mol": {"ωB97M-V": 285.1, "PBE0-D3(BJ)": 264.6, "r²SCAN-D4": 271.5, "ωB97M(2)": 290.1, "CCSD(T)": 293.8}, "agreement": "The 5 values agree on its sign. They span 29 kJ/mol, or 10% of ωB97M-V's.", "its_parts_kJ_per_mol": {"ωB97M-V electronic energy": 301.0, "spin–orbit shift": 0.0, "PBE0-D3(BJ) zero-point energy": -22.0, "heating to 298 K": 6.1}, "PBE0-D3(BJ)_entropy_at_298_K_J_per_mol_K": 121, "ωB97M-V_Gibbs_energy_at_1_bar_kJ_per_mol": {"298 K": 249, "500 K": 224, "700 K": 199}, "D3(BJ)_dispersion's_part_of_PBE0's_value_kJ_per_mol": -0.9}, "the_broken_bond_in_PBE0-D3(BJ)": {"ligand": "H", "distances_Å": {"Mn–H": 1.561}, "bond_order": 0.48, "relaxed_force_constant_N_per_m": 208, "ligand's_intrinsic_charge_e": -0.17, "ligand's_Bader_charge_e": -0.19, "electronic_energy_to_part_the_unrelaxed_fragments_kJ_per_mol": 283, "their_relaxation_afterwards_kJ_per_mol": {"the rest": -3, "the ligand": 0}}, "ceilings_on_the_rate": {"method": "A rough ceiling, as no path was searched: the equilibrium constant, times the rate at which the two products would rejoin if every collision of hard spheres 5 Å across did so, and at most kT/h. A barrier to rejoining, a change of spin or the need to line up makes the real rate lower, perhaps by powers of ten. It's the forward rate alone, in the high-pressure limit, so a small molecule at a reactor's pressure can be far slower, and a surface far faster. The rates aren't checked against measurements, and an error of 10 kJ/mol changes one 8-fold at 300 °C. The methods share their entropies, whose error can be tenfold too, and isn't in the spread.", "200 °C": {"log10_of_the_rate_per_s": {"ωB97M-V": -14.6, "PBE0-D3(BJ)": -12.3, "r²SCAN-D4": -13.0, "ωB97M(2)": -15.1, "CCSD(T)": -15.5}, "spread_across_methods_in_powers_of_ten": 3.2, "in_ωB97M-V": {"set_by": "the products' parting", "ΔH_kJ_per_mol": 287, "log10_of_the_prefactor_of_exp(−ΔH/RT)_per_s": 17.2}}, "300 °C": {"log10_of_the_rate_per_s": {"ωB97M-V": -9.1, "PBE0-D3(BJ)": -7.2, "r²SCAN-D4": -7.8, "ωB97M(2)": -9.5, "CCSD(T)": -9.9}, "spread_across_methods_in_powers_of_ten": 2.7, "in_ωB97M-V": {"set_by": "the products' parting", "ΔH_kJ_per_mol": 288, "log10_of_the_prefactor_of_exp(−ΔH/RT)_per_s": 17.2}}, "400 °C": {"log10_of_the_rate_per_s": {"ωB97M-V": -5.2, "PBE0-D3(BJ)": -3.6, "r²SCAN-D4": -4.1, "ωB97M(2)": -5.6, "CCSD(T)": -5.9}, "spread_across_methods_in_powers_of_ten": 2.3, "in_ωB97M-V": {"set_by": "the products' parting", "ΔH_kJ_per_mol": 289, "log10_of_the_prefactor_of_exp(−ΔH/RT)_per_s": 17.2}}}, "species": [{"species": "MnH(CO)5", "name": "pentacarbonylhydridomanganese", "formula": "C5HMnO5", "spin": "singlet", "spins_tried": ["singlet", "triplet", "quintet"], "starts_relaxed": {"by the learned potential": 26, "by DFT, until clearly higher": 3}, "in_PBE0-D3(BJ)": {"bonds_to_the_centre": [{"ligand": "H", "count": 1, "distances_Å": {"Mn–H": 1.561}, "bond_order": 0.48, "relaxed_force_constant_N_per_m": 208, "ligand's_intrinsic_charge_e": -0.17}, {"ligand": "CO", "count": 5, "distances_Å": {"Mn–C": 1.829}, "bond_order": 0.76, "relaxed_force_constant_N_per_m": 269, "ligand's_intrinsic_charge_e": -0.04}], "angles_degrees": {"C–Mn–C": [89, 97, 166], "C–Mn–H": [83, 180]}, "centre's_charge_e": {"intrinsic": 0.4, "Bader": 0.93}, "dipole_moment_D": 0.11, "highest_filled_level_eV": -7.88, "orbital_gap_eV": 6.81, "zero_point_energy_kJ_per_mol": 134.8, "entropy_at_298_K_J_per_mol_K": 431, "strongest_harmonic_infrared_bands_[cm⁻¹,km/mol]": [[497, 48], [638, 64], [711, 160], [768, 367], [2123, 4095]], "atoms_Å": "Mn 0.000 0.000 0.000; H -0.333 0.603 -1.401; C -0.259 1.725 0.552; O -0.432 2.810 0.837; C -1.809 -0.263 0.064; O -2.936 -0.401 0.049; C 1.712 0.438 -0.472; O 2.753 0.732 -0.817; C 0.162 -1.549 -0.959; O 0.250 -2.480 -1.603; C 0.389 -0.705 1.636; O 0.632 -1.144 2.657"}}, {"species": "Mn(CO)5", "name": "pentacarbonylmanganese", "formula": "C5MnO5", "spin": "doublet", "⟨S²⟩_in_ωB97M-V": 0.757, "spins_tried": ["doublet", "quartet"], "starts_relaxed": {"by the learned potential": 21, "by DFT, until clearly higher": 2}, "in_PBE0-D3(BJ)": {"bonds_to_the_centre": [{"ligand": "CO", "count": 4, "distances_Å": {"Mn–C": 1.841}, "bond_order": 0.79, "relaxed_force_constant_N_per_m": 255, "ligand's_intrinsic_charge_e": -0.08}, {"ligand": "CO", "count": 1, "distances_Å": {"Mn–C": 1.802}, "bond_order": 0.86, "relaxed_force_constant_N_per_m": 282, "ligand's_intrinsic_charge_e": -0.11}], "angles_degrees": {"C–Mn–C": [89, 96, 167]}, "centre's_charge_e": {"intrinsic": 0.44, "Bader": 0.93}, "centre's_intrinsic_spin_population": 0.58, "dipole_moment_D": 0.68, "highest_filled_level_eV": -6.46, "orbital_gap_eV": 2.96, "zero_point_energy_kJ_per_mol": 112.8, "entropy_at_298_K_J_per_mol_K": 437, "strongest_harmonic_infrared_bands_[cm⁻¹,km/mol]": [[476, 51], [562, 4], [677, 230], [688, 122], [2100, 4648]], "atoms_Å": "Mn 0.000 0.000 0.000; C 1.681 0.532 -0.528; O 2.715 0.863 -0.866; C -0.829 0.385 -1.553; O -1.353 0.628 -2.535; C -1.492 -0.619 0.882; O -2.421 -0.999 1.416; C -0.251 1.648 0.781; O -0.411 2.669 1.254; C 0.440 -1.736 -0.426; O 0.706 -2.806 -0.701"}}, {"species": "H", "name": "hydrogen atom", "formula": "H", "smiles": "[H]", "spin": "doublet", "⟨S²⟩_in_ωB97M-V": 0.75}], "notes_on_the_results": {"doubts": ["CCSD(T) is unsure for Mn(CO)5, whose T1 diagnostic is 0.041."]}, "run_times": ["search over shapes, conformers and spins, with the learned potential OrbMol-v2, 2 runs (11 to 12 atoms): 42 to 71 s each on 4 vCPUs (AMD EPYC, Intel Xeon).", "PBE0-D3(BJ) relaxations and vibrations, in the DFT code, 2 runs (11 to 12 atoms): 426 to 724 s each on 8 vCPUs (AMD EPYC).", "single points in four functionals, with PBE0's charges and bond orders, in the DFT code, 2 runs (11 to 12 atoms): 73 to 179 s each on 8 vCPUs (AMD EPYC).", "PBE0-D3(BJ) relaxations and vibrations, in the DFT code (1 atoms): 4 s on 4 vCPUs (Intel Xeon).", "single points in four functionals, with PBE0's charges and bond orders, in the DFT code (1 atoms): 7 s on 4 vCPUs (Intel Xeon).", "CCSD(T) in a triple-zeta basis, and MP2 in a quadruple-zeta one, in the DFT code (12 atoms): 693 s on 16 vCPUs (AMD EPYC).", "CCSD(T) in a triple-zeta basis, and MP2 in a quadruple-zeta one, in the DFT code, in which at least one calculation stopped for want of memory (11 atoms): 581 s on 16 vCPUs (AMD EPYC).", "CCSD(T) in a triple-zeta basis, and MP2 in a quadruple-zeta one, in the DFT code (11 atoms): 1,425 s on 32 vCPUs (AMD EPYC).", "CCSD(T) in a triple-zeta basis, and MP2 in a quadruple-zeta one, in the DFT code (1 atoms): 2 s on 4 vCPUs (AMD EPYC).", "PBE0-D3(BJ) single points of the two unrelaxed fragments, in the DFT code (11 atoms): 15 s on 4 vCPUs (AMD EPYC)."]}